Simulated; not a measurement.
{"reaction": "Hf(OMe)4(thf) → Hf(OMe)4 + THF", "what": "Loss of thf from tetramethoxo(tetrahydrofuran)hafnium as a neutral molecule, in the gas", "ligands": {"OMe": "methoxo", "thf": "tetrahydrofuran"}, "about": "Each species is calculated as one uncharged molecule in vacuum, in its lowest form found, whatever its form in a real solid, liquid or vapour. Molecules are chosen to fill series, and some have never been made.", "series": ["Loss of thf from M(OMe)4(thf) as a neutral molecule, in the gas", "Loss of L from Hf(OMe)4L as a neutral molecule, in the gas", "Loss of thf from Hf(thf)Z4 as a neutral molecule, in the gas"], "method": {"program": "The DFT code, in Gaussian basis sets, with all electrons and scalar relativity (X2C).", "structures": "Shapes, conformers and spins were searched with the learned potential OrbMol-v2. The lowest few of each spin were then relaxed in PBE0-D3(BJ), which also gave the harmonic vibrations. That used x2c-TZVPPall on C and H, and the energies' basis on other atoms.", "energies": "Single points on those structures, each with a search for lower electronic states, in x2c-TZVPPall (quadruple zeta from K on) with added diffuse functions, and with no counterpoise correction. Open shells are unrestricted, and so is a singlet where that lowers it. Each species has the spin that is lowest in ωB97M-V, which is the main method. ωB97M(2) is a double hybrid.", "CCSD(T)": "On restricted Hartree–Fock orbitals, in x2c-TZVPPall, plus MP2's change on going to x2c-QZVPPall with added diffuse functions. Hf to Hg instead have cc-pwCVTZ-PP and cc-pwCVQZ-PP, with core potentials. The valence is correlated, with any shells just under it, and the rest is frozen. It isn't extrapolated to a complete basis.", "thermal_terms": "An ideal gas at 1 bar, of rigid rotors with PBE0-D3(BJ)'s unscaled harmonic vibrations. The entropy of modes under about 100 cm⁻¹ is damped by Grimme's formula. Only one conformer counts, so entropies and free energies of floppy molecules are rough. All the methods share these terms, and the spin–orbit shift.", "charges_and_bond_orders": "Intrinsic charges and spin populations come from the DFT code's own form of intrinsic atomic orbitals, and bond orders are Wiberg–Mayer indices in similar orbitals.", "spin_orbit_coupling": "Its shift is that of self-consistent two-component PBE0, in a triple-zeta basis with spin–orbit core potentials on heavy atoms. A light degenerate radical has its first-order lowering instead, and a free F, Cl or Br atom has its hydride's shift plus that lowering (an atom's from the DFT code's built-in PBE atom)."}, "check_against_measurements": "This reaction counts as unchecked, as the check had too few cases like it. On 25 measured binding enthalpies of neutral ligands (mostly CO on transition metals, and amines and ethers on group 13), ωB97M-V is off by a mean of 13 kJ/mol (12%), and misses the marks that were set beforehand.", "check_of_the_search": "Of 139 random reactions that were searched again, with 2.5 times the effort and other random starts, 0 of 263 species and 2 of 32 saddles came out over 4 kJ/mol lower. The largest fall in a barrier was 41 kJ/mol (13%). The reaction enthalpies moved by a mean of 0.1 kJ/mol (0.04%). That leaves out 1 whose repeat hadn't ended.", "products_less_reactants": {"enthalpy_at_298_K_kJ_per_mol": {"ωB97M-V": 56.7, "PBE0-D3(BJ)": 45.7, "r²SCAN-D4": 52.7, "ωB97M(2)": 56.6, "CCSD(T)": 56.5}, "agreement": "The 5 values agree on its sign. They span 11 kJ/mol, or 19% of ωB97M-V's.", "its_parts_kJ_per_mol": {"ωB97M-V electronic energy": 62.5, "spin–orbit shift": 0.0, "PBE0-D3(BJ) zero-point energy": -6.0, "heating to 298 K": 0.2}, "PBE0-D3(BJ)_entropy_at_298_K_J_per_mol_K": 166, "ωB97M-V_Gibbs_energy_at_1_bar_kJ_per_mol": {"298 K": 7, "500 K": -27, "700 K": -60}, "D3(BJ)_dispersion's_part_of_PBE0's_value_kJ_per_mol": 24.9}, "the_broken_bond_in_PBE0-D3(BJ)": {"ligand": "thf", "distances_Å": {"Hf–O": 2.396}, "bond_order": 0.23, "relaxed_force_constant_N_per_m": 51, "ligand's_intrinsic_charge_e": 0.13, "ligand's_Bader_charge_e": 0.03, "electronic_energy_to_part_the_unrelaxed_fragments_kJ_per_mol": 92, "their_relaxation_afterwards_kJ_per_mol": {"the rest": -38, "the ligand": -2}}, "ceilings_on_the_rate": {"method": "A rough ceiling, as no path was searched: the equilibrium constant, times the rate at which the two products would rejoin if every collision of hard spheres 5 Å across did so, and at most kT/h. A barrier to rejoining, a change of spin or the need to line up makes the real rate lower, perhaps by powers of ten. It's the forward rate alone, in the high-pressure limit, so a small molecule at a reactor's pressure can be far slower, and a surface far faster. The rates aren't checked against measurements, and an error of 10 kJ/mol changes one 8-fold at 300 °C. The methods share their entropies, whose error can be tenfold too, and isn't in the spread.", "200 °C": {"log10_of_the_rate_per_s": {"ωB97M-V": 12.2, "PBE0-D3(BJ)": 13.0, "r²SCAN-D4": 12.6, "ωB97M(2)": 12.2, "CCSD(T)": 12.2}, "spread_across_methods_in_powers_of_ten": 0.8, "at the cap that kT/h sets": ["PBE0-D3(BJ)"], "in_ωB97M-V": {"set_by": "the products' parting", "ΔH_kJ_per_mol": 54, "log10_of_the_prefactor_of_exp(−ΔH/RT)_per_s": 18.2}}, "300 °C": "In every method it's at the cap that kT/h sets, 10^13.1 per s, so the energies don't limit it.", "400 °C": "In every method it's at the cap that kT/h sets, 10^13.1 per s, so the energies don't limit it."}, "species": [{"species": "Hf(OMe)4(thf)", "name": "tetramethoxo(tetrahydrofuran)hafnium", "formula": "C8H20HfO5", "spin": "singlet", "starts_relaxed": {"by the learned potential": 56, "by DFT, until clearly higher": 3}, "in_PBE0-D3(BJ)": {"bonds_to_the_centre": [{"ligand": "OMe", "count": 1, "distances_Å": {"Hf–O": 1.918}, "bond_order": 1.0, "relaxed_force_constant_N_per_m": 371, "ligand's_intrinsic_charge_e": -0.37}, {"ligand": "OMe", "count": 2, "distances_Å": {"Hf–O": 1.959}, "bond_order": 0.86, "relaxed_force_constant_N_per_m": 277, "ligand's_intrinsic_charge_e": -0.45}, {"ligand": "OMe", "count": 1, "distances_Å": {"Hf–O": 1.943}, "bond_order": 0.9, "relaxed_force_constant_N_per_m": 305, "ligand's_intrinsic_charge_e": -0.43}, {"ligand": "thf", "count": 1, "distances_Å": {"Hf–O": 2.396}, "bond_order": 0.23, "relaxed_force_constant_N_per_m": 51, "ligand's_intrinsic_charge_e": 0.13}], "angles_degrees": {"O–Hf–O": [79, 80, 81, 99, 102, 115, 116, 121, 178]}, "centre's_charge_e": {"intrinsic": 1.57, "Bader": 2.7}, "dipole_moment_D": 2.44, "highest_filled_level_eV": -7.14, "orbital_gap_eV": 6.86, "zero_point_energy_kJ_per_mol": 746.5, "entropy_at_298_K_J_per_mol_K": 661, "strongest_harmonic_infrared_bands_[cm⁻¹,km/mol]": [[1172, 424], [1195, 432], [1217, 489], [1258, 273], [2985, 390]], "atoms_Å": "Hf 0.000 0.000 0.000; C -3.198 -0.722 -0.122; O -1.897 -0.281 0.025; H -3.232 -1.685 -0.645; H -3.791 -0.003 -0.698; H -3.680 -0.849 0.854; C -0.380 0.194 3.139; O 0.302 0.170 1.928; H -0.221 1.147 3.658; H -1.460 0.063 3.001; H -0.025 -0.606 3.799; C 1.501 -2.584 -1.280; O 0.615 -1.572 -0.962; H 1.112 -3.561 -0.968; H 2.472 -2.439 -0.789; H 1.674 -2.627 -2.362; C -0.752 2.613 -1.637; O 0.065 1.673 -1.024; H -1.816 2.396 -1.482; H -0.555 3.617 -1.240; H -0.570 2.642 -2.718; C 3.286 2.147 -1.256; C 3.088 2.600 0.200; C 2.980 1.293 0.965; O 2.363 0.393 0.040; C 2.993 0.646 -1.222; H 4.300 2.334 -1.610; H 2.592 2.662 -1.918; H 2.159 3.160 0.297; H 3.905 3.221 0.567; H 3.967 0.894 1.224; H 2.353 1.321 1.851; H 2.316 0.308 -2.003; H 3.912 0.053 -1.265"}}, {"species": "Hf(OMe)4", "name": "tetramethoxohafnium", "formula": "C4H12HfO4", "spin": "singlet", "starts_relaxed": {"by the learned potential": 32, "by DFT, until clearly higher": 1}, "in_PBE0-D3(BJ)": {"bonds_to_the_centre": [{"ligand": "OMe", "count": 4, "distances_Å": {"Hf–O": 1.915}, "bond_order": 0.96, "relaxed_force_constant_N_per_m": 408, "ligand's_intrinsic_charge_e": -0.39}], "angles_degrees": {"O–Hf–O": [109, 110]}, "centre's_charge_e": {"intrinsic": 1.58, "Bader": 2.69}, "dipole_moment_D": 0.06, "highest_filled_level_eV": -7.51, "orbital_gap_eV": 7.24, "zero_point_energy_kJ_per_mol": 433.2, "entropy_at_298_K_J_per_mol_K": 530, "strongest_harmonic_infrared_bands_[cm⁻¹,km/mol]": [[210, 117], [489, 280], [1229, 2054], [3002, 508], [3067, 325]], "atoms_Å": "Hf 0.000 0.000 0.000; C -1.729 -0.359 2.786; O -1.004 -0.218 1.616; H -2.666 -0.895 2.602; H -1.158 -0.920 3.533; H -1.976 0.620 3.212; C -1.537 -1.519 -2.493; O -0.899 -0.893 -1.437; H -1.780 -0.801 -3.283; H -0.901 -2.298 -2.926; H -2.470 -1.989 -2.163; C 3.018 -1.276 0.395; O 1.749 -0.748 0.228; H 3.200 -2.086 -0.318; H 3.142 -1.680 1.406; H 3.783 -0.508 0.240; C 0.259 3.214 -0.699; O 0.148 1.866 -0.403; H 1.310 3.503 -0.807; H -0.257 3.451 -1.635; H -0.182 3.825 0.096"}}, {"species": "THF", "name": "tetrahydrofuran", "formula": "C4H8O", "smiles": "C1CCOC1", "spin": "singlet"}], "run_times": ["search over shapes, conformers and spins, with the learned potential OrbMol-v2, 3 runs (13 to 34 atoms): 16 to 638 s each on 4 vCPUs (AMD EPYC).", "PBE0-D3(BJ) relaxations and vibrations, in the DFT code (34 atoms): 862 s on 16 vCPUs (AMD EPYC).", "single points in four functionals, with PBE0's charges and bond orders, in the DFT code (34 atoms): 277 s on 16 vCPUs (AMD EPYC).", "PBE0-D3(BJ) relaxations and vibrations, in the DFT code (21 atoms): 184 s on 8 vCPUs (AMD EPYC).", "single points in four functionals, with PBE0's charges and bond orders, in the DFT code (21 atoms): 114 s on 8 vCPUs (AMD EPYC).", "PBE0-D3(BJ) relaxations and vibrations, in the DFT code (13 atoms): 22 s on 4 vCPUs (AMD EPYC).", "single points in four functionals, with PBE0's charges and bond orders, in the DFT code (13 atoms): 46 s on 4 vCPUs (AMD EPYC).", "PBE0 single points without and with spin–orbit coupling, in the DFT code (34 atoms): 32 s on 16 vCPUs (AMD EPYC).", "CCSD(T) in a triple-zeta basis, and MP2 in a quadruple-zeta one, in the DFT code (34 atoms): 84 s on one H200.", "PBE0 single points without and with spin–orbit coupling, in the DFT code (21 atoms): 9 s on 8 vCPUs (AMD EPYC).", "CCSD(T) in a triple-zeta basis, and MP2 in a quadruple-zeta one, in the DFT code (21 atoms): 528 s on 32 vCPUs (AMD EPYC).", "PBE0 single points without and with spin–orbit coupling, in the DFT code (13 atoms): 5 s on 4 vCPUs (AMD EPYC).", "CCSD(T) in a triple-zeta basis, and MP2 in a quadruple-zeta one, in the DFT code (13 atoms): 18 s on 16 vCPUs (AMD EPYC).", "PBE0-D3(BJ) single points of the two unrelaxed fragments, in the DFT code (21 atoms): 25 s on 8 vCPUs (AMD EPYC)."]}